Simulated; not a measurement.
{"formula": "LaYbO3", "space_group": "Pnma", "property": "lattice thermal conductivity", "of": {"temperature_K": 300}, "method": {"name": "the phonons' Boltzmann equation with three-phonon, four-phonon and isotope scattering but none by spins, and wave-like tunnelling between branches, on forces from r²SCAN", "program": "The DFT code, phono3py 4.13 and FourPhonon 1.3, with our own scripts for the force constants", "known_error": "In our test of r²SCAN near 300 K on 7 crystals with such strongly damped phonons, it was typically a factor of 1.4 from the measured value, and mostly too low. None of those was a metal or a magnet, or held hydrogen."}, "notes": ["The crystal is taken as perfectly ordered, and any mixing of its elements on one kind of site, as in a solid solution, would usually lower the conductivity, and greatly if their masses differ widely.", "The conductivity is a mean over directions, for the perfect lattice as it is at 0 K, whether or not that survives to this temperature.", "The force constants were fitted to the forces in 70 randomly displaced supercells, with Born charges found by perturbation theory with PBEsol+U, on the crystal as relaxed in that, with a U of 5.4 eV on Yb.", "The forces are those of the ferromagnetic state that was calculated, at 0 K. Heat that the spins carry is left out, and so is their scattering of phonons. That scattering would lower the lattice's part, above all where the spins are disordered. In our test at 300 K, MnF₂, MnO and MnTe, and NiO and Fe₂O₃ with a U, came out at 0.7 to 1.4 times their measured conductivities, but Cr₂O₃ at 3.4 times.", "The strongest bonds set the cubic forces' share, which says little of a loosely held atom.", "The carriers' medians are weighted by the heat that each mode carries, and that of the free path needn't be the product of the other two. These medians follow whichever modes still carry the heat, so more scattering can raise them.", "Branches are counted from the lowest at each wavevector.", "The phonons' mesh has 315 wavevectors, and a listed mode's share of the heat is that of all its equivalent wavevectors together. The modes nearest Γ also stand for the longer waves that the mesh misses, so their shares, and those of the lowest frequencies, depend on the mesh. The four-phonon rates are sampled at random, so the lifetime and share of a mode that is scattered mostly that way can be far off.", "Tunnelling between branches is in the conductivity, and is left out of the shares of the heat and of the medians.", "An element's sites are numbered in the order in which the structure lists them.", "The heat capacity and the diffusivity too are the vibrations' alone.", "Wavevectors q are in the reciprocal axes of the conventional cell.", "The values leave out spin–orbit coupling.", "The remaining notes are on the crystal's structure and ground state.", "r²SCAN binds trivalent Yb too weakly, by about 0.6 eV for each Yb atom beyond its usual error, and divalent YbCl₂ by 0.4, in our tests against measurement. It also puts Yb's filled 4f levels too high, which narrows the gap of a compound of divalent Yb or closes it.", "Beside the open 4f shell of trivalent Ce, Eu or Yb, the gap in r²SCAN usually opens at the 4f levels, and was 4 to 8 times too narrow in our tests on five oxides.", "With spin–orbit coupling a gap in r²SCAN is usually too narrow, so it needn't be nearer the real one than the gap without.", "r²SCAN can choose the wrong magnetic order, or give one to a crystal that really has none."], "caution": "Some of these results are doubtful; see the notes after them.", "structure": {"cell": {"a": 6.015, "b": 8.406, "c": 5.835}, "sites": [["La", "4c", 0.0491, 0.25, 0.4845], ["Yb", "4a", 0, 0, 0], ["O", "4c", 0.4452, 0.25, 0.6225], ["O", "8d", 0.1975, 0.5658, 0.6966]], "relaxed_in": "r²SCAN", "starting_structure": "a calculated one from the Materials Project"}, "values": {"conductivity_W_per_m_K": 2.8, "conductivity_by_axis_W_per_m_K": {"a": 2.9, "b": 2.8, "c": 2.8}, "isotopically_pure_conductivity_W_per_m_K": 2.9, "conductivity_in_100_nm_grains_W_per_m_K": 2.0, "conductivity_by_axis_within_one_100_nm_grain_W_per_m_K": {"a": 2.1, "b": 1.9, "c": 2.0}, "frequency_below_which_heat_is_carried_in_100_nm_grains_cm-1": {"50%": 58, "90%": 245}, "percent_of_heat_by_the_lowest_three_branches_in_100_nm_grains": 59, "lattice_thermal_diffusivity_mm2_per_s": 1.2, "isochoric_heat_capacity_MJ_per_m3_K": 2.39, "heat_carriers": {"median_free_path_nm": 43, "median_speed_km_per_s": 2.6, "median_lifetime_ps": 14, "percent_of_heat_capacity_that_carries_half_the_heat": 0.35}, "frequency_below_which_heat_is_carried_cm-1": {"50%": 44, "90%": 171}, "percent_of_heat_by_frequency_cm-1": {"0 to 50": 55, "50 to 100": 25, "100 to 150": 9, "150 to 200": 3, "200 to 250": 2, "250 to 300": 2, "over 300": 4}, "percent_of_heat_by_branch": {"1": 20, "2": 25, "3": 27, "4": 2, "5": 0, "6": 1, "7 to 60": 24}, "modes_that_carry_the_most_heat": [{"branch": 3, "at": "q = (1/7, 0, 0)", "equivalent_wavevectors": 2, "frequency_cm-1": 44, "speed_km_per_s": 5.3, "lifetime_ps": 26, "percent_of_heat": 5.6}, {"branch": 2, "at": "q = (0, 0, 1/9)", "equivalent_wavevectors": 2, "frequency_cm-1": 18, "speed_km_per_s": 2.9, "lifetime_ps": 100, "percent_of_heat": 4.6}, {"branch": 3, "at": "q = (0, 1/5, 0)", "equivalent_wavevectors": 2, "frequency_cm-1": 38, "speed_km_per_s": 4.5, "lifetime_ps": 28, "percent_of_heat": 4.4}, {"branch": 3, "at": "q = (1/7, 1/5, 0)", "equivalent_wavevectors": 4, "frequency_cm-1": 60, "speed_km_per_s": 5.0, "lifetime_ps": 14, "percent_of_heat": 4.2}, {"branch": 3, "at": "q = (0, 0, 1/9)", "equivalent_wavevectors": 2, "frequency_cm-1": 35, "speed_km_per_s": 5.5, "lifetime_ps": 25, "percent_of_heat": 4.1}, {"branch": 1, "at": "q = (0, 1/5, 0)", "equivalent_wavevectors": 2, "frequency_cm-1": 23, "speed_km_per_s": 2.8, "lifetime_ps": 64, "percent_of_heat": 3.8}, {"branch": 3, "at": "q = (0, 1/5, 1/9)", "equivalent_wavevectors": 4, "frequency_cm-1": 52, "speed_km_per_s": 4.8, "lifetime_ps": 13, "percent_of_heat": 3.4}, {"branch": 2, "at": "q = (0, 1/5, 0)", "equivalent_wavevectors": 2, "frequency_cm-1": 24, "speed_km_per_s": 2.9, "lifetime_ps": 48, "percent_of_heat": 3.1}], "heat_capacity_weighted_anharmonic_linewidth_percent_of_frequency": 4.0, "cubic_forces_at_classical_thermal_displacements_percent_of_harmonic": 15, "four_phonon_percent_of_heat_carrying_phonons_scattering": 18, "tunnelling_percent_of_conductivity": 15}, "ground_state": {"method": "r²SCAN", "program": "dft", "energy_above_hull_meV_per_atom": 0, "magnetic_order": "ferromagnetic", "kind_of_order_is_decided_in_this_method": false}, "notes_on_the_results": {"notes": ["The conductivity would be 22% higher without four-phonon scattering, and unchanged in the relaxation-time approximation.", "Our own correction for the longest sound waves, which phono3py's mesh samples poorly, gives 17% of the conductivity.", "The grains' walls are taken to scatter every phonon. The conductivity in grains includes 0.44 W/(m K) of tunnelling, which was calculated again with the walls' scattering added to the modes' widths. The values by axis within one grain include tunnelling.", "Tunnelling isn't calculated again for the mean values without four-phonon scattering and with one isotope of each element, but is held at 0.44 W/(m K).", "By the fitted force constants, the lowest optical mode at Γ is 75 cm⁻¹, with 44% of its kinetic energy on Yb, 35% on La and 21% on O (21% on O2); and the lowest mode of the waves that double the cell, at q = (1/2, 0, 1/2), is 43 cm⁻¹, moving the atoms mostly along b, with 55% of its kinetic energy on La, 25% on Yb and 20% on O (19% on O2). A mode can be low because its atoms are heavy, so these shares needn't show which atom is held most loosely.", "At 300 K its phonons are strongly damped. Heat then also shifts their frequencies, which is left out, and can change the value by a third or more.", "The fitted force constants give no imaginary phonon.", "Its harmonic spectrum, by frozen waves, isn't settled, since shifts of the atoms by about 0.003 Å changed the energy or the moments by more than harmonic forces allow. So its stability isn't known, and the same may have spoilt the numbers here.", "The remaining notes are on the crystal's structure and ground state.", "The crystal's relaxation began in space group Pna2_1 with 20 atoms in the primitive cell, and ended within 0.03 Å of the higher symmetry of space group Pnma.", "The magnetic order is undecided, since the lowest states are too close to rank with confidence.", "The gap depends on the order: in r²SCAN and on the same k-points, another state, with opposed spins and no net moment, has a gap that is 0.10 eV wider."]}, "run_times": {"this_property": ["Drawing of randomly displaced supercells: 2 s on 4 vCPUs (Intel Xeon).", "r²SCAN single point, 74 runs (spin-polarised): from 38 s (60 atoms, 6 k-points) to 4.0 min (100 atoms, 12 k-points) on 16 vCPUs, summing to 2.1 h.", "PBEsol+U single point, 4 runs (20 atoms, spin-polarised): from 32 s (24 k-points, light settings) to 3.6 min (36 k-points) on 4 vCPUs (AMD EPYC), summing to 6.4 min.", "PBEsol+U single point (20 atoms, 150 k-points, spin-polarised): 50 s on 16 vCPUs (AMD EPYC).", "PBEsol+U search for the lowest filling of the orbitals, 2 runs (20 atoms, 8 k-points, spin-polarised, light settings): 26 s to 3.1 min each on 4 vCPUs (AMD EPYC).", "PBEsol+U relaxation (20 atoms, 36 k-points, spin-polarised, 8 steps): 3.9 min on 16 vCPUs (AMD EPYC).", "PBEsol+U single point with band energies, 2 runs (20 atoms, 150 k-points, spin-polarised): 48 s (bands at 72 k-points) and 62 s (bands at 11 k-points) on 16 vCPUs (AMD EPYC).", "PBEsol+U DFPT permittivity and Born charges with their ground state (20 atoms, 72 k-points, spin-polarised): 9.3 min on 16 vCPUs (AMD EPYC).", "phono3py and FourPhonon, phonon Boltzmann transport with three-phonon scattering and randomly sampled four-phonon processes, after a fit of force constants to given forces (20 atoms, 315 three-phonon q-points): 4.8 min on 16 vCPUs (AMD EPYC).", "Together these used 39 vCPU-hours."]}}